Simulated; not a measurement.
{"material": "TiGe₂ on ZnO(000-1)", "family": "contacts to zinc oxide and gallium oxide", "design": {"semiconductor": "ZnO", "face": "(000-1)", "contact": "TiGe2"}, "name": "TiGe₂ on ZnO(000-1)", "semiconductor": "ZnO", "semiconductor_face": "(000-1)", "contact": "TiGe2", "contact_structure": "C54", "contact_space_group": "Fddd", "spin": "none, so any magnetic order is left out", "terminating_element": null, "segregated_element": null, "method": "Periodic cells of alternating semiconductor and contact, each with two interfaces and its own orientation of the contact, which takes the strain. The learned potential PET-MAD chose each cell's endings and arrangement. Our DFT code then relaxed all but the semiconductor's middle in r²SCAN (PAW, 480 eV). A barrier joins r²SCAN's Fermi level to the bulk's HSE06 band edges through the electrostatic potential in that middle, with spin–orbit coupling in the valence edge. It is the named face's, and the interface energy is the mean of that face's and the opposite one's. The interface energy is against the bulk semiconductor and the strained contact, whose strain energy is the learned potential's, at the chemical potentials given, which are in the middle of any range that is left free, and against the pure element for any added atoms. That with no reservoir has each cell at the potentials that favour it least, of those that the two crystals allow. A relaxation has settled once its forces are under 0.12 eV/Å and the next step promises under 0.03 eV, or once they are under 0.35 eV/Å and two steps have gained under 0.03 eV.", "check_against_measurements": {"summary": "This method failed its comparison with measurements on such contacts. Against published electron barriers of 28 contacts on ZnO and β-Ga₂O₃, it was 0.57 eV off (root mean square), and 0.28 eV too low on average. The difference between two contacts was 0.75 eV off, which is worse than the 0.25 eV of predicting none, as it makes barriers vary with the metal far more than measured ones do. Compounds and interface energies are unchecked. That comparison came before the search was made to favour stoichiometric faces, and a rerun of most of its cases was still worse than predicting none. The calculated gaps of ZnO and β-Ga₂O₃ are only 2.50 and 4.19 eV, against a measured 3.35 (as quoted in Allen's thesis, University of Canterbury, 2008) and 4.88 (as quoted by Mock et al., Physical Review B 96, 245205, 2017), so hole barriers are probably too low. So these values are this method's, and aren't known to be a real contact's.", "properties": {}}, "notes": ["on this polar face the barrier is rough, as the potential's slope in the semiconductor's middle is followed in a straight line to the face", "every interface is clean and at 0 K; the search lets the outer 3 to 4 Å of each crystal mix, which for a reactive metal can take up most or all of the contact, as that may be only 11 Å thick", "the search is short and can miss the lowest arrangement, and the barriers have no image lowering or band bending", "the k-mesh is shifted to leave out the zone's centre, so states at a band's very edge aren't sampled; a negative barrier means that the Fermi level lies in the band, and its size is rough", "VASP supplied the band edges' small steps from the k-mesh to the true extrema, and the spin–orbit shift", "in choosing the cells, any more or less O than a stoichiometric face has was priced at whichever end of the semiconductor's range of chemical potentials favours it least", "the search could add or remove outer atoms, so the element that meets the contact needn't be the one that usually ends this face"], "caution": "Some of these results are doubtful; see the notes after them.", "electron_barrier_eV": 0.27, "hole_barrier_eV": 2.23, "hse06_band_gap_eV": 2.5, "interface_energy_J_per_m2": -0.59, "interface_energy_with_no_reservoir_J_per_m2": 0.82, "values_are": "means over the cells", "cells_without_a_result": 0, "barrier_standard_error_eV": 0.39, "barrier_standard_error_is": "from these cells' scatter", "chemical_potentials_against_the_elements_eV": {"Zn": -1.64, "O": -1.64, "Ti": -0.6, "Ge": -0.3}, "cells": [{"contact_face": "(001)", "contact_strains_percent": [-0.6, -1.8], "area_angstrom2": 63.6, "formula": "Ge42O69Ti26Zn62", "electron_barrier_eV": 0.66, "hole_barrier_eV": 1.84, "interface_energy_J_per_m2": -1.0, "rough_electron_barrier_at_the_opposite_face_eV": -0.48, "k_mesh": [4, 4, 1], "largest_force_eV_per_angstrom": 0.076, "relaxation_settled": true, "thickest_mixed_layer_angstrom": 0.9, "contact_atoms": 68, "contact_atoms_over_3.6_angstrom_from_the_semiconductors": 41, "structure_from_the_learned_potential": {"lattice_angstrom": [[6.478, 5.61, 0.0], [-8.097, 2.805, 0.0], [6.193, 2.308, 41.822]], "species": ["Ge", "Ti", "Ge", "Ge", "Ge", "Ti", "Ge", "Ge", "Ti", "Ge", "Ge", "Ge", "O", "Ti", "Ti", "Ti", "O", "Ti", "O", "O", "O", "O", "O", "Zn", "Zn", "Zn", "Zn", "O", "Zn", "O", "O", "O", "Zn", "O", "O", "Zn", "O", "Zn", "O", "Zn", "Zn", "Zn", "Zn", "O", "Zn", "O", "O", "O", "O", "Zn", "Zn", "Zn", "Zn", "Zn", "Zn", "Zn", "Zn", "O", "O", "O", "O", "O", "O", "O", "Zn", "Zn", "Zn", "Zn", "Zn", "Zn", "Zn", "O", "O", "O", "O", "O", "O", "O", "Zn", "Zn", "Zn", "Zn", "Zn", "Zn", "Zn", "O", "O", "O", "O", "O", "O", "O", "Zn", "Zn", "Zn", "Zn", "Zn", "Zn", "Zn", "O", "O", "O", "O", "O", "O", "O", "Zn", "Zn", "Zn", "Zn", "Zn", "Zn", "Zn", "O", "O", "O", "O", "O", "O", "O", "Zn", "Zn", "Zn", "Zn", "Zn", "Zn", "Zn", "O", "O", "O", "O", "O", "O", "O", "Zn", "Zn", "Zn", "Zn", "Zn", "Zn", "O", "O", "O", "O", "O", "O", "Ti", "Ge", "Ge", "Ti", "Ti", "Ti", "Ge", "O", "Ti", "Ge", "Ge", "Ge", "Ti", "Ge", "Ge", "Ti", "Ge", "Ge", "Ge", "Ge", "Ge", "Ge", "Ge", "Ti", "Ti", "Ti", "Ti", "Ti", "Ti", "Ge", "Ge", "Ge", "Ge", "Ge", "Ge", "Ge", "Ge", "Ge", "Ge", "Ge", "Ge", "Ti", "Ti", "Ti", "Ti", "Ti", "Ti", "Ge", "Ge", "Ge", "Ge", "Ge", "Ge"], "cartesian_positions_angstrom": [[0.244, 4.004, -16.11], [2.879, 3.204, -16.016], [2.498, 6.013, -16.058], [0.856, 1.092, -15.937], [5.178, 5.084, -16.032], [-0.234, 6.831, -15.924], [-4.515, 3.271, -15.814], [-2.692, 5.192, -15.899], [-1.898, 2.216, -16.053], [-1.1, 4.8, -14.076], [1.732, 4.744, -13.979], [-6.677, 1.314, -13.207], [-1.72, 1.985, -14.022], [-3.598, 1.66, -13.776], [4.756, 4.517, -13.52], [-4.916, 4.571, -13.442], [1.502, 1.979, -12.647], [0.143, 2.488, -13.937], [3.541, 5.664, -12.716], [-4.222, 2.988, -12.614], [-3.719, 5.729, -12.585], [6.252, 5.148, -12.676], [0.019, 3.85, -10.239], [3.255, 5.609, -10.699], [-4.836, 2.805, -10.669], [-3.272, 5.634, -10.612], [-1.617, 8.392, -10.719], [1.649, 6.544, -10.126], [-0.001, 5.754, -10.954], [3.166, 3.755, -10.098], [-1.637, 6.532, -10.083], [-6.479, 3.709, -10.097], [1.59, 2.774, -10.723], [-3.245, 3.774, -10.034], [-1.598, 0.97, -10.126], [-1.604, 2.867, -10.371], [0.009, 5.624, -7.512], [1.618, 6.554, -8.13], [1.607, 2.806, -7.535], [3.222, 3.757, -8.094], [-1.612, 6.548, -8.1], [-6.478, 3.733, -8.099], [-3.253, 3.77, -8.018], [-1.576, 2.829, -7.581], [-1.606, 0.925, -8.079], [-1.615, 8.42, -7.51], [-4.86, 2.806, -7.505], [3.241, 5.63, -7.52], [-3.251, 5.647, -7.497], [0.043, 3.797, -8.163], [-4.859, 2.812, -5.5], [-3.244, 5.627, -5.499], [-1.602, 2.818, -5.542], [0.004, 5.618, -5.513], [0.002, 0.013, -5.504], [1.614, 2.815, -5.525], [3.24, 5.62, -5.518], [-6.475, 3.759, -4.92], [3.226, 3.751, -4.922], [-3.228, 3.747, -4.933], [-1.613, 6.555, -4.92], [-1.621, 0.955, -4.931], [0.006, 3.753, -4.922], [1.618, 6.549, -4.92], [-6.478, 3.74, -2.929], [3.239, 3.74, -2.929], [-3.239, 3.74, -2.929], [-1.619, 6.545, -2.929], [-1.619, 0.935, -2.929], [0.0, 3.74, -2.929], [1.619, 6.545, -2.929], [-4.858, 2.805, -2.296], [-3.239, 5.61, -2.296], [-1.619, 2.805, -2.296], [0.0, 5.61, -2.296], [0.0, 0.0, -2.296], [1.619, 2.805, -2.296], [3.239, 5.61, -2.296], [-4.858, 2.805, -0.316], [-3.239, 5.61, -0.316], [-1.619, 2.805, -0.316], [0.0, 5.61, -0.316], [0.0, 0.0, -0.316], [1.619, 2.805, -0.316], [3.239, 5.61, -0.316], [-6.478, 3.74, 0.316], [3.239, 3.74, 0.316], [-3.239, 3.74, 0.316], [-1.619, 6.545, 0.316], [-1.619, 0.935, 0.316], [0.0, 3.74, 0.316], [1.619, 6.545, 0.316], [-6.478, 3.74, 2.296], [3.239, 3.74, 2.296], [-3.239, 3.74, 2.296], [-1.619, 6.545, 2.296], [-1.619, 0.935, 2.296], [0.0, 3.74, 2.296], [1.619, 6.545, 2.296], [-4.858, 2.805, 2.929], [-3.239, 5.61, 2.929], [-1.619, 2.805, 2.929], [0.0, 5.61, 2.929], [0.0, 0.0, 2.929], [1.619, 2.805, 2.929], [3.239, 5.61, 2.929], [-4.862, 2.782, 4.91], [-3.238, 5.623, 4.892], [-1.602, 2.8, 4.888], [0.008, 5.607, 4.929], [-0.004, -0.005, 4.906], [1.611, 2.807, 4.898], [3.223, 5.609, 4.902], [-6.478, 3.745, 5.529], [3.234, 3.735, 5.551], [-3.227, 3.742, 5.496], [-1.629, 6.546, 5.527], [-1.631, 0.936, 5.54], [-0.002, 3.722, 5.559], [1.632, 6.541, 5.569], [-3.188, 3.751, 7.429], [3.241, 3.724, 7.502], [-1.661, 0.94, 7.49], [-6.479, 3.753, 7.485], [-1.572, 6.506, 7.514], [-0.015, 3.789, 7.548], [1.583, 6.504, 7.589], [-4.827, 2.834, 8.039], [-0.01, 5.601, 8.098], [6.456, 5.62, 8.072], [-3.24, 5.605, 8.156], [1.612, 2.817, 8.205], [-1.617, 2.785, 8.223], [3.261, 5.565, 8.219], [-4.63, 3.075, 9.95], [6.425, 5.595, 9.97], [1.467, 2.869, 10.102], [-3.197, 5.269, 10.073], [3.311, 5.429, 10.147], [-1.946, 2.914, 10.148], [-6.457, 3.692, 10.504], [1.922, 6.812, 10.574], [-1.63, 0.97, 10.801], [-2.046, 6.687, 10.82], [3.297, 3.562, 10.929], [0.095, 5.259, 12.134], [1.39, 6.608, 12.251], [0.416, 3.234, 12.295], [-6.635, 3.205, 12.448], [-1.412, 6.436, 12.482], [-4.892, 5.328, 12.558], [-1.581, 1.318, 12.693], [-2.736, 3.8, 12.71], [3.071, 6.301, 13.0], [0.977, 1.932, 14.676], [5.446, 5.252, 14.635], [0.02, 7.224, 14.775], [-4.502, 3.586, 14.758], [2.713, 6.415, 14.949], [3.226, 3.697, 14.835], [0.577, 4.624, 14.909], [-2.286, 5.447, 14.988], [-1.682, 2.766, 14.901], [-2.693, 1.746, 17.076], [2.08, 2.696, 16.974], [-1.127, 6.417, 17.073], [-0.036, 0.806, 16.883], [-3.344, 4.497, 17.056], [1.598, 5.472, 17.123], [-5.458, 2.654, 17.047], [-0.589, 3.631, 17.082], [4.31, 4.56, 17.044], [-3.015, 3.136, 19.26], [1.854, 4.057, 19.249], [-1.383, 7.853, 19.219], [-5.736, 4.088, 19.227], [-0.842, 5.011, 19.263], [4.041, 5.951, 19.242], [-0.279, 2.183, 19.213], [-3.57, 5.935, 19.22], [1.302, 6.899, 19.266], [-1.918, 4.05, 21.448], [2.912, 5.045, 21.406], [-6.775, 3.133, 21.444], [0.755, 3.142, 21.439], [-2.447, 6.869, 21.379], [-4.093, 2.211, 21.456], [-4.617, 5.003, 21.424], [0.228, 5.944, 21.456], [-1.385, 1.282, 21.427], [-2.2, 5.49, 23.573], [2.652, 6.409, 23.646], [1.052, 1.747, 23.622], [3.215, 3.648, 23.548], [-0.068, 7.299, 23.683], [-1.641, 2.65, 23.676], [0.542, 4.527, 23.684], [5.313, 5.459, 23.568], [-4.38, 3.631, 23.644]]}, "structure_relaxed_in_r2scan": {"lattice_angstrom": [[6.478, 5.61, 0.0], [-8.097, 2.805, 0.0], [6.103, 2.45, 41.94]], "species": ["Ge", "Ti", "Ge", "Ge", "Ge", "Ti", "Ge", "Ge", "Ti", "Ge", "Ge", "Ge", "O", "Ti", "Ti", "Ti", "O", "Ti", "O", "O", "O", "O", "O", "Zn", "Zn", "Zn", "Zn", "O", "Zn", "O", "O", "O", "Zn", "O", "O", "Zn", "O", "Zn", "O", "Zn", "Zn", "Zn", "Zn", "O", "Zn", "O", "O", "O", "O", "Zn", "Zn", "Zn", "Zn", "Zn", "Zn", "Zn", "Zn", "O", "O", "O", "O", "O", "O", "O", "Zn", "Zn", "Zn", "Zn", "Zn", "Zn", "Zn", "O", "O", "O", "O", "O", "O", "O", "Zn", "Zn", "Zn", "Zn", "Zn", "Zn", "Zn", "O", "O", "O", "O", "O", "O", "O", "Zn", "Zn", "Zn", "Zn", "Zn", "Zn", "Zn", "O", "O", "O", "O", "O", "O", "O", "Zn", "Zn", "Zn", "Zn", "Zn", "Zn", "Zn", "O", "O", "O", "O", "O", "O", "O", "Zn", "Zn", "Zn", "Zn", "Zn", "Zn", "Zn", "O", "O", "O", "O", "O", "O", "O", "Zn", "Zn", "Zn", "Zn", "Zn", "Zn", "O", "O", "O", "O", "O", "O", "Ti", "Ge", "Ge", "Ti", "Ti", "Ti", "Ge", "O", "Ti", "Ge", "Ge", "Ge", "Ti", "Ge", "Ge", "Ti", "Ge", "Ge", "Ge", "Ge", "Ge", "Ge", "Ge", "Ti", "Ti", "Ti", "Ti", "Ti", "Ti", "Ge", "Ge", "Ge", "Ge", "Ge", "Ge", "Ge", "Ge", "Ge", "Ge", "Ge", "Ge", "Ti", "Ti", "Ti", "Ti", "Ti", "Ti", "Ge", "Ge", "Ge", "Ge", "Ge", "Ge"], "cartesian_positions_angstrom": [[0.252, 3.878, -16.115], [2.907, 3.108, -16.04], [2.539, 5.847, -16.07], [0.945, 0.982, -15.957], [5.299, 4.884, -16.001], [-0.107, 6.664, -15.885], [-4.464, 3.167, -15.857], [-2.616, 5.048, -15.896], [-1.839, 2.041, -16.042], [-1.117, 4.662, -13.939], [1.582, 4.63, -13.982], [-6.704, 1.28, -13.226], [-1.734, 1.806, -14.084], [-3.706, 1.643, -13.836], [4.647, 4.735, -13.486], [-4.829, 4.595, -13.486], [1.59, 1.956, -12.667], [0.154, 2.276, -13.951], [3.438, 5.795, -12.598], [-4.13, 3.032, -12.635], [-3.742, 5.865, -12.624], [6.252, 5.223, -12.719], [0.028, 3.817, -10.255], [3.218, 5.614, -10.655], [-4.836, 2.79, -10.758], [-3.267, 5.643, -10.704], [-1.616, 8.389, -10.769], [1.612, 6.557, -10.109], [-0.016, 5.728, -10.985], [3.158, 3.734, -10.106], [-1.654, 6.526, -10.093], [-6.472, 3.684, -10.116], [1.603, 2.743, -10.792], [-3.256, 3.787, -10.062], [-1.591, 0.965, -10.114], [-1.63, 2.859, -10.411], [-0.0, 5.615, -7.51], [1.603, 6.562, -8.136], [1.595, 2.803, -7.534], [3.217, 3.746, -8.12], [-1.62, 6.542, -8.131], [-6.483, 3.729, -8.136], [-3.269, 3.775, -8.061], [-1.594, 2.835, -7.581], [-1.606, 0.921, -8.095], [-1.616, 8.41, -7.499], [-4.866, 2.811, -7.491], [3.232, 5.624, -7.521], [-3.256, 5.642, -7.492], [0.04, 3.793, -8.198], [-4.862, 2.808, -5.507], [-3.244, 5.623, -5.507], [-1.609, 2.815, -5.562], [-0.003, 5.61, -5.526], [0.002, 0.004, -5.516], [1.61, 2.809, -5.541], [3.234, 5.617, -5.528], [-6.479, 3.751, -4.909], [3.226, 3.747, -4.914], [-3.228, 3.741, -4.922], [-1.618, 6.55, -4.907], [-1.623, 0.95, -4.924], [-0.004, 3.741, -4.916], [1.615, 6.546, -4.91], [-6.478, 3.74, -2.929], [3.239, 3.74, -2.929], [-3.239, 3.74, -2.929], [-1.619, 6.545, -2.929], [-1.619, 0.935, -2.929], [0.0, 3.74, -2.929], [1.619, 6.545, -2.929], [-4.858, 2.805, -2.296], [-3.239, 5.61, -2.296], [-1.619, 2.805, -2.296], [0.0, 5.61, -2.296], [0.0, 0.0, -2.296], [1.619, 2.805, -2.296], [3.239, 5.61, -2.296], [-4.858, 2.805, -0.316], [-3.239, 5.61, -0.316], [-1.619, 2.805, -0.316], [0.0, 5.61, -0.316], [0.0, 0.0, -0.316], [1.619, 2.805, -0.316], [3.239, 5.61, -0.316], [-6.478, 3.74, 0.316], [3.239, 3.74, 0.316], [-3.239, 3.74, 0.316], [-1.619, 6.545, 0.316], [-1.619, 0.935, 0.316], [0.0, 3.74, 0.316], [1.619, 6.545, 0.316], [-6.478, 3.74, 2.296], [3.239, 3.74, 2.296], [-3.239, 3.74, 2.296], [-1.619, 6.545, 2.296], [-1.619, 0.935, 2.296], [0.0, 3.74, 2.296], [1.619, 6.545, 2.296], [-4.858, 2.805, 2.929], [-3.239, 5.61, 2.929], [-1.619, 2.805, 2.929], [0.0, 5.61, 2.929], [0.0, 0.0, 2.929], [1.619, 2.805, 2.929], [3.239, 5.61, 2.929], [-4.867, 2.79, 4.928], [-3.243, 5.627, 4.899], [-1.608, 2.806, 4.898], [0.012, 5.615, 4.94], [-0.008, 0.004, 4.916], [1.607, 2.816, 4.906], [3.218, 5.613, 4.909], [-6.485, 3.755, 5.524], [3.23, 3.74, 5.544], [-3.23, 3.749, 5.489], [-1.629, 6.55, 5.506], [-1.639, 0.939, 5.528], [-0.007, 3.73, 5.545], [1.633, 6.546, 5.572], [-3.193, 3.769, 7.437], [3.231, 3.728, 7.51], [-1.675, 0.942, 7.491], [-6.503, 3.784, 7.499], [-1.583, 6.51, 7.504], [-0.028, 3.8, 7.547], [1.595, 6.52, 7.617], [-4.844, 2.855, 8.01], [-0.01, 5.619, 8.082], [6.441, 5.614, 8.038], [-3.243, 5.623, 8.148], [1.597, 2.849, 8.202], [-1.627, 2.787, 8.192], [3.261, 5.56, 8.238], [-4.662, 3.156, 9.925], [6.417, 5.573, 9.949], [1.423, 2.933, 10.132], [-3.174, 5.255, 10.094], [3.345, 5.391, 10.183], [-1.963, 2.92, 10.137], [-6.524, 3.751, 10.424], [2.101, 6.922, 10.563], [-1.595, 1.002, 10.796], [-2.095, 6.709, 10.866], [3.26, 3.524, 10.99], [0.224, 5.542, 12.143], [1.523, 6.861, 12.255], [0.326, 3.366, 12.322], [-6.605, 3.313, 12.377], [-1.335, 6.567, 12.51], [-4.79, 5.207, 12.599], [-1.588, 1.281, 12.698], [-2.596, 3.787, 12.818], [3.108, 6.204, 13.048], [0.967, 2.01, 14.612], [5.488, 5.249, 14.682], [0.074, 7.21, 14.808], [-4.563, 3.557, 14.822], [2.743, 6.349, 14.954], [3.227, 3.657, 14.833], [0.484, 4.632, 14.888], [-2.27, 5.414, 15.014], [-1.683, 2.694, 14.951], [-2.704, 1.701, 17.129], [2.12, 2.668, 16.998], [-1.119, 6.399, 17.114], [-0.026, 0.776, 16.924], [-3.336, 4.469, 17.105], [1.578, 5.422, 17.155], [-5.424, 2.634, 17.14], [-0.588, 3.608, 17.13], [4.32, 4.526, 17.089], [-3.008, 3.102, 19.313], [1.858, 4.024, 19.306], [-1.376, 7.818, 19.264], [-5.731, 4.051, 19.296], [-0.841, 4.982, 19.326], [4.052, 5.899, 19.3], [-0.266, 2.173, 19.266], [-3.552, 5.896, 19.28], [1.321, 6.851, 19.333], [-1.909, 4.025, 21.52], [2.93, 4.998, 21.487], [-6.754, 3.1, 21.507], [0.756, 3.108, 21.517], [-2.438, 6.832, 21.458], [-4.086, 2.168, 21.528], [-4.619, 4.972, 21.501], [0.229, 5.908, 21.542], [-1.367, 1.239, 21.499], [-2.186, 5.45, 23.667], [2.685, 6.379, 23.722], [1.072, 1.707, 23.7], [3.207, 3.594, 23.647], [-0.054, 7.281, 23.76], [-1.65, 2.605, 23.766], [0.543, 4.514, 23.775], [5.326, 5.414, 23.654], [-4.326, 3.604, 23.739]]}}, {"contact_face": "(010)", "contact_strains_percent": [-1.8, -2.0], "area_angstrom2": 63.6, "formula": "Ge36O64Ti23Zn61", "electron_barrier_eV": -0.12, "hole_barrier_eV": 2.62, "interface_energy_J_per_m2": -0.18, "rough_electron_barrier_at_the_opposite_face_eV": -0.6, "depth_of_the_deepest_atom_whose_bonding_differs_from_the_bulks_angstrom": 5.1, "k_mesh": [4, 4, 1], "largest_force_eV_per_angstrom": 0.056, "relaxation_settled": true, "thickest_mixed_layer_angstrom": 2.3, "contact_atoms": 59, "contact_atoms_over_3.6_angstrom_from_the_semiconductors": 35, "structure_from_the_learned_potential": {"lattice_angstrom": [[6.478, 5.61, 0.0], [-8.097, 2.805, 0.0], [-0.907, 3.458, 38.601]], "species": ["Ge", "Ge", "Ge", "Ti", "Ti", "Ti", "Ge", "Ge", "Ge", "Ge", "Ge", "Ge", "Ti", "O", "Zn", "Ti", "Ti", "O", "Zn", "O", "Zn", "O", "O", "O", "Zn", "O", "O", "Zn", "O", "Zn", "Zn", "O", "Zn", "O", "O", "Zn", "O", "O", "O", "Zn", "Zn", "Zn", "Zn", "Zn", "Zn", "Zn", "Zn", "Zn", "Zn", "O", "O", "O", "O", "O", "O", "O", "Zn", "Zn", "Zn", "Zn", "Zn", "Zn", "Zn", "O", "O", "O", "O", "O", "O", "O", "Zn", "Zn", "Zn", "Zn", "Zn", "Zn", "Zn", "O", "O", "O", "O", "O", "O", "O", "Zn", "Zn", "Zn", "Zn", "Zn", "Zn", "Zn", "O", "O", "O", "O", "O", "O", "O", "Zn", "Zn", "Zn", "Zn", "Zn", "Zn", "Zn", "O", "O", "O", "O", "O", "O", "O", "Zn", "Zn", "Zn", "Zn", "Zn", "Zn", "Zn", "O", "O", "O", "O", "O", "O", "O", "Zn", "Zn", "Zn", "Zn", "Zn", "Zn", "O", "O", "Ti", "O", "O", "O", "O", "O", "Zn", "Ti", "Ti", "Ti", "Ti", "Ge", "Ge", "Ge", "Ge", "Ge", "Ge", "Ti", "Ti", "Ti", "Ge", "Ge", "Ge", "Ge", "Ge", "Ge", "Ti", "Ti", "Ti", "Ge", "Ge", "Ge", "Ge", "Ge", "Ge", "Ti", "Ti", "Ti", "Ge", "Ge", "Ge", "Ge", "Ge", "Ge", "Ti", "Ti", "Ti", "Ge", "Ge", "Ge"], "cartesian_positions_angstrom": [[-1.244, 0.747, -15.434], [0.334, 5.376, -15.396], [-4.364, 4.432, -15.302], [-6.867, 4.028, -14.823], [2.8, 5.868, -14.718], [-2.022, 4.986, -14.297], [2.082, 3.499, -13.945], [-2.832, 2.553, -13.987], [-1.171, 7.414, -13.877], [4.404, 4.321, -13.156], [-5.225, 2.146, -13.141], [-0.29, 2.806, -13.24], [0.334, 5.315, -12.615], [-1.54, 5.002, -12.128], [0.365, 0.743, -12.014], [-1.634, 3.131, -10.942], [-3.025, 5.837, -10.915], [1.46, 5.31, -11.087], [-5.012, 3.066, -10.913], [-2.036, 1.438, -10.266], [1.581, 3.32, -10.661], [-3.288, 4.022, -10.479], [-6.667, 4.23, -10.529], [3.492, 3.748, -10.098], [3.515, 5.597, -11.198], [-1.746, 6.573, -9.917], [-0.331, 3.78, -9.884], [0.146, 6.025, -9.758], [-5.534, 2.129, -9.299], [-6.65, 3.671, -8.556], [-3.512, 3.628, -7.569], [3.188, 5.645, -7.565], [3.212, 3.758, -8.099], [1.607, 2.699, -7.65], [0.018, 5.69, -7.588], [-0.057, 3.718, -7.885], [-3.326, 5.566, -7.422], [-0.114, 0.112, -7.606], [-1.71, 2.83, -7.443], [-1.738, 1.036, -8.269], [1.746, 7.013, -7.666], [-1.766, 6.601, -7.897], [-4.862, 2.817, -5.62], [-3.256, 5.641, -5.413], [-1.624, 2.781, -5.448], [0.01, 5.62, -5.507], [0.013, 0.058, -5.591], [1.636, 2.754, -5.601], [3.247, 5.61, -5.541], [-6.459, 3.729, -4.927], [3.194, 3.75, -4.93], [-3.24, 3.754, -4.887], [-1.606, 6.586, -4.959], [-1.617, 0.912, -4.914], [0.026, 3.735, -4.966], [1.623, 6.55, -4.912], [-6.478, 3.74, -2.929], [3.239, 3.74, -2.929], [-3.239, 3.74, -2.929], [-1.619, 6.545, -2.929], [-1.619, 0.935, -2.929], [0.0, 3.74, -2.929], [1.619, 6.545, -2.929], [-4.858, 2.805, -2.296], [-3.239, 5.61, -2.296], [-1.619, 2.805, -2.296], [0.0, 5.61, -2.296], [0.0, 0.0, -2.296], [1.619, 2.805, -2.296], [3.239, 5.61, -2.296], [-4.858, 2.805, -0.316], [-3.239, 5.61, -0.316], [-1.619, 2.805, -0.316], [0.0, 5.61, -0.316], [0.0, 0.0, -0.316], [1.619, 2.805, -0.316], [3.239, 5.61, -0.316], [-6.478, 3.74, 0.316], [3.239, 3.74, 0.316], [-3.239, 3.74, 0.316], [-1.619, 6.545, 0.316], [-1.619, 0.935, 0.316], [0.0, 3.74, 0.316], [1.619, 6.545, 0.316], [-6.478, 3.74, 2.296], [3.239, 3.74, 2.296], [-3.239, 3.74, 2.296], [-1.619, 6.545, 2.296], [-1.619, 0.935, 2.296], [0.0, 3.74, 2.296], [1.619, 6.545, 2.296], [-4.858, 2.805, 2.929], [-3.239, 5.61, 2.929], [-1.619, 2.805, 2.929], [0.0, 5.61, 2.929], [0.0, 0.0, 2.929], [1.619, 2.805, 2.929], [3.239, 5.61, 2.929], [-4.854, 2.816, 4.894], [-3.211, 5.608, 4.896], [-1.631, 2.795, 4.894], [-0.028, 5.623, 4.889], [-0.001, -0.014, 4.915], [1.604, 2.781, 4.901], [3.249, 5.608, 4.89], [-6.472, 3.719, 5.561], [3.245, 3.728, 5.488], [-3.236, 3.744, 5.577], [-1.626, 6.544, 5.615], [-1.621, 0.936, 5.562], [-0.016, 3.747, 5.5], [1.618, 6.543, 5.499], [1.557, 6.494, 7.435], [3.225, 3.708, 7.424], [-0.02, 3.812, 7.451], [-3.235, 3.748, 7.53], [-1.623, 0.945, 7.526], [-6.452, 3.712, 7.539], [-1.576, 6.533, 7.613], [1.582, 2.8, 8.005], [0.022, 5.598, 8.224], [3.238, 5.572, 8.108], [-4.829, 2.744, 8.179], [-0.012, 0.029, 8.185], [-1.574, 2.832, 8.199], [-3.293, 5.614, 8.234], [2.471, 5.273, 9.892], [-4.217, 2.204, 9.935], [1.405, 3.235, 9.94], [-3.31, 5.897, 10.114], [-7.916, 2.921, 10.114], [-1.876, 2.847, 10.122], [-1.472, 6.586, 10.371], [1.626, 1.42, 10.513], [-0.089, 5.675, 11.012], [-0.848, 1.258, 11.331], [-0.666, 3.904, 11.376], [4.106, 4.5, 11.422], [-5.579, 1.946, 11.453], [-3.875, 4.67, 11.625], [3.683, 6.477, 11.625], [-5.529, 3.884, 12.0], [-0.534, 2.41, 12.751], [-3.793, 6.169, 12.881], [1.142, 6.972, 13.299], [-1.256, 6.328, 13.529], [1.859, 2.91, 13.705], [-2.883, 1.948, 13.796], [-7.06, 3.221, 14.203], [2.786, 5.172, 14.451], [-2.116, 4.224, 14.542], [-4.578, 3.697, 15.179], [0.337, 4.666, 15.212], [5.173, 5.615, 15.276], [-3.756, 6.06, 15.862], [-0.496, 2.34, 15.938], [1.071, 7.011, 16.02], [-1.355, 6.534, 16.67], [1.94, 2.794, 16.597], [-2.936, 1.86, 16.684], [-6.988, 3.264, 17.294], [2.733, 5.133, 17.362], [-2.116, 4.196, 17.39], [5.16, 5.597, 18.119], [0.315, 4.66, 18.086], [-4.562, 3.732, 18.067], [-3.752, 6.059, 18.839], [-0.495, 2.328, 18.838], [1.114, 6.998, 18.865], [1.926, 2.799, 19.563], [-2.934, 1.858, 19.547], [-1.319, 6.541, 19.53], [2.736, 5.134, 20.322], [-2.126, 4.192, 20.286], [-6.977, 3.268, 20.267], [5.167, 5.61, 21.007], [0.313, 4.678, 21.01], [-4.553, 3.708, 21.031], [-0.505, 2.342, 21.783], [1.116, 7.011, 21.804], [-3.747, 6.058, 21.705], [-2.914, 1.809, 22.474], [-1.337, 6.54, 22.392], [1.934, 2.78, 22.472]]}, "structure_relaxed_in_r2scan": {"lattice_angstrom": [[6.478, 5.61, 0.0], [-8.097, 2.805, 0.0], [-0.92, 3.611, 38.494]], "species": ["Ge", "Ge", "Ge", "Ti", "Ti", "Ti", "Ge", "Ge", "Ge", "Ge", "Ge", "Ge", "Ti", "O", "Zn", "Ti", "Ti", "O", "Zn", "O", "Zn", "O", "O", "O", "Zn", "O", "O", "Zn", "O", "Zn", "Zn", "O", "Zn", "O", "O", "Zn", "O", "O", "O", "Zn", "Zn", "Zn", "Zn", "Zn", "Zn", "Zn", "Zn", "Zn", "Zn", "O", "O", "O", "O", "O", "O", "O", "Zn", "Zn", "Zn", "Zn", "Zn", "Zn", "Zn", "O", "O", "O", "O", "O", "O", "O", "Zn", "Zn", "Zn", "Zn", "Zn", "Zn", "Zn", "O", "O", "O", "O", "O", "O", "O", "Zn", "Zn", "Zn", "Zn", "Zn", "Zn", "Zn", "O", "O", "O", "O", "O", "O", "O", "Zn", "Zn", "Zn", "Zn", "Zn", "Zn", "Zn", "O", "O", "O", "O", "O", "O", "O", "Zn", "Zn", "Zn", "Zn", "Zn", "Zn", "Zn", "O", "O", "O", "O", "O", "O", "O", "Zn", "Zn", "Zn", "Zn", "Zn", "Zn", "O", "O", "Ti", "O", "O", "O", "O", "O", "Zn", "Ti", "Ti", "Ti", "Ti", "Ge", "Ge", "Ge", "Ge", "Ge", "Ge", "Ti", "Ti", "Ti", "Ge", "Ge", "Ge", "Ge", "Ge", "Ge", "Ti", "Ti", "Ti", "Ge", "Ge", "Ge", "Ge", "Ge", "Ge", "Ti", "Ti", "Ti", "Ge", "Ge", "Ge", "Ge", "Ge", "Ge", "Ti", "Ti", "Ti", "Ge", "Ge", "Ge"], "cartesian_positions_angstrom": [[-1.242, 0.733, -15.388], [0.383, 5.36, -15.372], [-4.396, 4.42, -15.229], [-6.868, 3.991, -14.789], [2.806, 5.839, -14.681], [-1.995, 4.95, -14.443], [2.087, 3.474, -13.861], [-2.809, 2.548, -13.951], [-1.192, 7.343, -13.882], [4.424, 4.289, -13.111], [-5.201, 2.116, -13.116], [-0.302, 2.756, -13.204], [0.245, 5.284, -12.624], [-1.616, 4.966, -12.088], [0.468, 0.696, -12.039], [-1.651, 3.15, -10.898], [-3.042, 5.818, -10.882], [1.427, 5.343, -11.083], [-5.014, 3.096, -10.913], [-2.05, 1.435, -10.267], [1.582, 3.345, -10.839], [-3.303, 4.018, -10.327], [-6.67, 4.262, -10.511], [3.465, 3.747, -10.124], [3.452, 5.68, -11.3], [-1.748, 6.597, -9.905], [-0.348, 3.801, -9.86], [0.139, 6.073, -9.805], [-5.542, 2.166, -9.266], [-6.703, 3.709, -8.591], [-3.495, 3.627, -7.656], [3.175, 5.634, -7.566], [3.191, 3.75, -8.164], [1.599, 2.701, -7.62], [0.018, 5.699, -7.558], [-0.05, 3.73, -7.907], [-3.338, 5.563, -7.432], [-0.126, 0.115, -7.594], [-1.705, 2.822, -7.45], [-1.752, 1.024, -8.309], [1.719, 6.99, -7.673], [-1.77, 6.6, -7.916], [-4.832, 2.827, -5.635], [-3.259, 5.642, -5.437], [-1.625, 2.781, -5.468], [0.008, 5.621, -5.504], [0.017, 0.065, -5.594], [1.643, 2.755, -5.605], [3.249, 5.612, -5.557], [-6.444, 3.72, -4.925], [3.197, 3.754, -4.918], [-3.226, 3.762, -4.875], [-1.61, 6.59, -4.948], [-1.617, 0.912, -4.905], [0.028, 3.731, -4.952], [1.627, 6.554, -4.908], [-6.478, 3.74, -2.929], [3.239, 3.74, -2.929], [-3.239, 3.74, -2.929], [-1.619, 6.545, -2.929], [-1.619, 0.935, -2.929], [0.0, 3.74, -2.929], [1.619, 6.545, -2.929], [-4.858, 2.805, -2.296], [-3.239, 5.61, -2.296], [-1.619, 2.805, -2.296], [0.0, 5.61, -2.296], [0.0, 0.0, -2.296], [1.619, 2.805, -2.296], [3.239, 5.61, -2.296], [-4.858, 2.805, -0.316], [-3.239, 5.61, -0.316], [-1.619, 2.805, -0.316], [0.0, 5.61, -0.316], [0.0, 0.0, -0.316], [1.619, 2.805, -0.316], [3.239, 5.61, -0.316], [-6.478, 3.74, 0.316], [3.239, 3.74, 0.316], [-3.239, 3.74, 0.316], [-1.619, 6.545, 0.316], [-1.619, 0.935, 0.316], [0.0, 3.74, 0.316], [1.619, 6.545, 0.316], [-6.478, 3.74, 2.296], [3.239, 3.74, 2.296], [-3.239, 3.74, 2.296], [-1.619, 6.545, 2.296], [-1.619, 0.935, 2.296], [0.0, 3.74, 2.296], [1.619, 6.545, 2.296], [-4.858, 2.805, 2.929], [-3.239, 5.61, 2.929], [-1.619, 2.805, 2.929], [0.0, 5.61, 2.929], [0.0, 0.0, 2.929], [1.619, 2.805, 2.929], [3.239, 5.61, 2.929], [-4.857, 2.74, 4.908], [-3.246, 5.551, 4.908], [-1.648, 2.751, 4.91], [-0.039, 5.568, 4.893], [-0.047, -0.061, 4.909], [1.602, 2.754, 4.902], [3.225, 5.555, 4.894], [-6.5, 3.67, 5.461], [3.232, 3.689, 5.535], [-3.255, 3.695, 5.578], [-1.638, 6.486, 5.612], [-1.656, 0.885, 5.57], [-0.024, 3.703, 5.526], [1.592, 6.463, 5.546], [1.616, 6.384, 7.498], [3.196, 3.664, 7.493], [-0.046, 3.603, 7.479], [-3.274, 3.646, 7.565], [-1.711, 0.867, 7.56], [-6.496, 3.59, 7.421], [-1.675, 6.479, 7.585], [1.574, 2.648, 7.993], [-0.029, 5.452, 8.326], [3.192, 5.494, 8.263], [-4.918, 2.635, 8.048], [-0.05, -0.041, 8.119], [-1.625, 2.735, 8.176], [-3.307, 5.537, 8.248], [2.68, 5.029, 10.215], [-4.446, 2.562, 9.994], [1.714, 2.843, 9.943], [-3.328, 5.898, 10.157], [-7.899, 2.944, 10.05], [-2.089, 2.593, 10.167], [-1.504, 6.635, 10.318], [1.996, 0.892, 10.467], [-0.167, 5.459, 10.258], [-0.674, 1.484, 11.122], [-0.819, 4.026, 11.138], [4.144, 4.675, 11.442], [-5.217, 0.755, 11.07], [-3.807, 4.883, 11.747], [4.936, 6.034, 12.594], [-5.457, 4.112, 12.182], [-0.495, 2.771, 12.654], [-3.769, 6.313, 13.019], [1.133, 7.031, 12.946], [-1.29, 6.649, 13.599], [1.836, 3.245, 13.667], [-3.105, 2.464, 13.296], [-6.986, 3.421, 14.208], [2.799, 5.487, 14.432], [-2.087, 4.376, 14.501], [-4.544, 3.926, 15.207], [0.345, 4.833, 15.203], [5.256, 5.733, 15.215], [-3.74, 6.246, 15.88], [-0.504, 2.49, 15.826], [1.094, 7.209, 15.837], [-1.302, 6.68, 16.594], [1.942, 2.961, 16.532], [-2.922, 2.024, 16.544], [-6.972, 3.428, 17.277], [2.738, 5.31, 17.3], [-2.124, 4.359, 17.326], [5.17, 5.749, 18.042], [0.325, 4.812, 18.037], [-4.55, 3.875, 18.033], [-3.742, 6.218, 18.778], [-0.5, 2.48, 18.754], [1.117, 7.152, 18.776], [1.924, 2.943, 19.456], [-2.928, 2.005, 19.454], [-1.31, 6.675, 19.47], [2.75, 5.279, 20.213], [-2.114, 4.332, 20.217], [-6.983, 3.416, 20.188], [5.165, 5.752, 21.004], [0.322, 4.819, 20.942], [-4.546, 3.86, 20.972], [-0.497, 2.489, 21.72], [1.107, 7.163, 21.733], [-3.738, 6.203, 21.646], [-2.928, 1.953, 22.399], [-1.326, 6.663, 22.338], [1.942, 2.926, 22.369]]}}], "notes_on_the_results": {"notes": ["in cell 2 one or more of the contact's atoms have at least four O neighbours, as in their oxide, which the mixed layer's thickness can miss; the barrier is that of this reacted interface", "in cell 1 the two interfaces together hold much more O than the semiconductor's formula gives, as the search could add and remove atoms; a real contact with less O to draw on could have another barrier", "at electron barriers under 0.37 eV the Fermi level is inside r²SCAN's own conduction band, whose electrons may hold the barrier up", "in 1 of its 2 cells the two crystals have mixed, so the interface isn't abrupt: the barrier there is that of the mixed layer found, and not of the contact's own crystal and face, and the interface energy includes the heat of that reaction, as far as this thin cell and short search let it go", "the search could add or remove atoms at the chemical potentials given, as if from a reservoir, and the interface energy includes what that gained; had the two crystals been their only source, with pure elements left over, the same cells would give 0.82 J/m², or less if those elements reacted in turn"]}, "run_times": ["structure search with the learned potential PET-MAD, 2 runs (184 to 199 atoms): 606 to 656 s each on 16 vCPUs (Intel Xeon).", "r²SCAN relaxation in our DFT code, 2 runs (184 to 199 atoms): 481 to 526 s each on 16 vCPUs (AMD EPYC, Intel Xeon).", "r²SCAN single point in our DFT code (199 atoms): 739 s on 60 vCPUs (Intel Xeon).", "r²SCAN single point in our DFT code (184 atoms): 276 s on 16 vCPUs (AMD EPYC)."]}